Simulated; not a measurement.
{"formula": "Sr3P2", "space_group": "P-3m1", "property": "band gap under pressure", "method": {"name": "r²SCAN+rVV10, from cells of slightly less and more volume with the shape and atoms relaxed, at 0 K", "program": "dft", "known_error": "In our tests of r²SCAN on nine mostly stiff crystals without moments, the gap's dE/d ln V was on average 1.0 eV from the measured one and its dE/dP 7 meV per GPa, though a soft crystal's error per GPa can be many times that."}, "caution": "The crystal's structure or ground state is in some doubt; see the notes after the results.", "values": {"gap_slope_with_pressure_meV_per_GPa": null, "gap_slope_with_log_volume_eV": null, "least_direct_gap_slope_with_log_volume_eV": null, "hydrostatic_bulk_modulus_GPa": null}, "structure": {"cell": {"a": 5.093, "c": 6.757}, "sites": [["Sr", "1a", 0, 0, 0], ["Sr", "2d", "1/3", "2/3", 0.3177], ["P", "2d", "1/3", "2/3", 0.7804]], "relaxed_in": "r²SCAN+rVV10", "starting_structure": "a calculated one from the Alexandria database"}, "ground_state": {"method": "r²SCAN+rVV10", "program": "dft", "energy_above_hull_meV_per_atom": 12, "band_gap_eV": 1.0, "magnetic_order": "none"}, "notes_on_the_results": {"notes": ["Under pressure the cell's shape doesn't follow smoothly, so the numbers that follow may be far off, and don't count as results. With 2% less and more volume (steps of 0.02 in ln V), and the shape and atoms relaxed, the pressure changes by +0.70 and −0.49 GPa, which is a bulk modulus of 29.8 GPa. Each 1% of volume changes a by −0.05% and c by 1.10%. The r²SCAN+rVV10 gap changes by −136 meV when squeezed and by +139 meV when stretched, so dE/d ln V is 6.87 eV and dE/dP is −230.6 meV per GPa. The least direct gap changes by −138 meV when squeezed and by +51 meV when stretched. Those make no single slope. The squeezed side alone gives a dE/d ln V of 6.89 eV and the stretched side 2.55, and neither counts as a result.", "The remaining notes are on the crystal's structure and ground state.", "The crystal lies 12 meV per atom above another structure of this formula, one from the Materials Project in space group I-42d.", "At its size, the gap in r²SCAN+rVV10 is typically 20 to 40% too narrow, by our tests, and can be under half the real one."]}, "run_times": {"this_property": ["r²SCAN+rVV10 relaxation in a fixed cell, 7 runs (5 atoms, 288 k-points): from 7 s (1 step) to 13 s (2 steps) on 4 vCPUs (Intel Xeon), summing to 70 s.", "r²SCAN+rVV10 single point with band energies, 3 runs (5 atoms, bands at 25 k-points): from 7 s (72 k-points) to 8 s (144 k-points) on 4 vCPUs (Intel Xeon), summing to 22 s.", "Together these used 6.1 vCPU-minutes."]}}